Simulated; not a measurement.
{"formula": "Ca2PdGa3Al4", "space_group": "P-4m2", "property": "relaxed structure and formation energy", "method": {"name": "r²SCAN", "program": "dft", "known_error": "On alloys and other crystals with few anions or none in our tests, it missed measured formation enthalpies by 0.05 eV per atom and volumes by 1.5% on average. Its competing phases and elements may have used any of our builds. Put on one zero, their energies agreed within 0.13 meV per atom in nine of ten, but about one magnetic run in fifty ended in another state."}, "notes": ["A learned potential took the relaxation's first steps, and DFT finished it. No distortion of lower symmetry was looked for, except any that an order of spins or orbitals brings, so the crystal may be unstable against one.", "The hull is built from a list of measured and predicted phases of these elements, in the same method. Most of those were relaxed by a learned potential and then loosely by DFT, which in a few left the potential's cell as it was.", "In our tests the cohesive energies of 22 transition metals missed by 0.4 eV per atom on average, and a compound carries its elements' errors in proportion.", "The states at the Fermi level are averaged over about 0.1 eV.", "A label such as Ga1 counts that element's sites, in the structure's order.", "Our list of phases has no other structure of this formula, so none was compared."], "structure": {"cell": {"a": 4.196, "c": 11.04}, "sites": [["Ca", "2g", 0, 0.5, 0.2426], ["Pd", "1a", 0, 0, 0], ["Ga", "1b", 0.5, 0.5, 0], ["Ga", "2g", 0, 0.5, 0.6425], ["Al", "1c", 0.5, 0.5, 0.5], ["Al", "1d", 0, 0, 0.5], ["Al", "2g", 0, 0.5, 0.8713]], "relaxed_in": "r²SCAN", "before_relaxation": {"source": "a calculated one from the Alexandria database", "space_group": "P-4m2", "cell": {"a": 4.2, "c": 11.223}, "sites": [["Ca", "2g", 0, 0.5, 0.2442], ["Pd", "1a", 0, 0, 0], ["Ga", "1b", 0.5, 0.5, 0], ["Ga", "2g", 0, 0.5, 0.6428], ["Al", "1c", 0.5, 0.5, 0.5], ["Al", "1d", 0, 0, 0.5], ["Al", "2g", 0, 0.5, 0.8696]]}}, "values": {"formation_energy_eV_per_atom": -0.496, "energy_above_hull_meV_per_atom": 78, "cohesive_energy_eV_per_atom": 3.61, "band_gap_eV": 0.0, "states_at_fermi_level_per_eV_per_atom": 0.27, "unenhanced_sommerfeld_coefficient_mJ_per_K2_per_mol_of_atoms": 0.65, "density_g_per_cm3": 4.3, "volume_Å3_per_atom": 19.44, "magnetic_order": "none", "dimensions_of_bonding": 3, "is_polar": false, "nearest_neighbours_Å": {"Ga–Al": 2.53, "Pd–Al": 2.53, "Ca–Al": 3.22}, "neighbours": {"Ca": "8 Al (4 at 3.22 and 4 at 3.53 Å), 6 Ga (4 at 3.23 and 2 at 3.40 Å) and 2 Pd at 3.40 Å", "Pd": "4 Al at 2.53 Å, 4 Ga at 2.97 Å and 4 Ca at 3.40 Å [distorted cuboctahedron]", "Ga1": "4 Al at 2.53 Å, 4 Pd at 2.97 Å and 4 Ca at 3.40 Å [distorted cuboctahedron]", "Ga2": "5 Al (1 at 2.53 and 4 at 2.62 Å) and 4 Ca at 3.23 Å", "Al1 and Al2": "4 Ga at 2.62 Å, 4 Al at 2.97 Å and 4 Ca at 3.53 Å [distorted cuboctahedron]", "Al3": "3 Ga at 2.53 Å, 2 Pd at 2.53 Å and 4 Ca at 3.22 Å"}, "lowest_mixture_of_other_formulas": [{"formula": "Ca2Pd3Al9", "space_group": "Cmcm", "share_of_atoms": 0.35, "formation_energy_eV_per_atom": -0.659, "structure_is_by_analogy": true}, {"formula": "CaGa2", "space_group": "P6_3/mmc", "share_of_atoms": 0.263, "formation_energy_eV_per_atom": -0.601, "structure_is_from": "the Materials Project"}, {"formula": "CaPdGa2Al4", "space_group": "P4/mmm", "share_of_atoms": 0.2, "formation_energy_eV_per_atom": -0.547, "structure_is_by_analogy": true}, {"formula": "CaGa2Al2", "space_group": "I4/mmm", "share_of_atoms": 0.188, "formation_energy_eV_per_atom": -0.405, "structure_is_from": "the Materials Project"}], "energy_above_that_mixture_meV_per_atom": 78}, "notes_on_the_results": {"notes": ["The formation energy is relative to fcc Ca, fcc Pd (ferromagnetic in r²SCAN, unlike the real metal; the moments lower that metal by about 10 meV per Pd atom), α-Ga and fcc Al.", "No moments survive from a start with parallel spins."]}, "run_times": {"relaxation_and_ground_state": ["The learned potential PET-MAD, first guess at the structure, which DFT may not use (10 atoms): 11 s on 4 vCPUs (Intel Xeon).", "r²SCAN single point, 4 runs (10 atoms): from 9 s (196 k-points, light settings) to 23 s (432 k-points) on 4 vCPUs (AMD EPYC), summing to 59 s.", "r²SCAN relaxation (10 atoms, 196 k-points, 5 steps): 18 s on 4 vCPUs (AMD EPYC).", "r²SCAN relaxation (10 atoms, 432 k-points, 3 steps): 9 s on 16 vCPUs (AMD EPYC).", "r²SCAN single point with band energies (10 atoms, 256 k-points, bands at 115 k-points): 11 s on 16 vCPUs (AMD EPYC).", "Together these used 11 vCPU-minutes."]}}